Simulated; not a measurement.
{"formula": "RbAlO2", "space_group": "Fd-3m", "property": "Seebeck coefficient against doping and temperature", "of": {"carriers": "holes"}, "method": {"name": "Boltzmann equation at a constant relaxation time, on HSE06's bands with spin–orbit coupling, as our own script fitted them to its levels and r²SCAN's", "program": "The DFT code and BoltzTraP2 26.3.1", "known_error": "In our only tests with gaps over 1 eV in r²SCAN, on three oxides and TiCoSb, whose gaps reach 2.2 eV, it fell short of all 14 measured coefficients, typically by a third."}, "notes": ["BoltzTraP2 interpolated the bands from 72 k-points that symmetry leaves distinct, and misses further points near the edges by about 1 meV.", "Each mass is that of one parabolic band with as many holes and the same conductivity or Seebeck coefficient.", "While one sign of carrier conducts, the coefficient depends on how the relaxation time changes with energy, and not on its length. The second set of values has scattering in proportion to the density of states, which in doped crystals missed measurements by more, nearly always falling short, and sometimes had the wrong sign.", "Doping only moves the Fermi level in the static crystal's bands, which is crude at 10²¹ per cm³. Phonon drag and polarons are left out, and whether the crystal can be so doped or so heated isn't calculated.", "The remaining notes are on the crystal's structure and ground state.", "A real form can lie above another if it is made at high pressure or temperature. DFT can also misrank two forms, as r²SCAN puts rutile above anatase, and hcp Co above bcc.", "The gap in r²SCAN is typically 20 to 30% too narrow, by our tests."], "caution": "Some of these results are doubtful; see the notes after them.", "structure": {"origin_choice": 2, "cell": {"a": 8.024}, "sites": [["Rb", "8a", 0.125, 0.125, 0.125], ["Al", "8b", 0.375, 0.375, 0.375], ["O", "16d", 0.5, 0.5, 0.5]], "relaxed_in": "r²SCAN", "starting_structure": "a calculated one from the Materials Project"}, "values": {"net_doping_per_cm3": [1e+18, 1e+19, 1e+20, 1e+21], "seebeck_coefficient_microvolt_per_K": {"300 K": [755, 557, 359, 161], "600 K": [810, 612, 413, 215], "900 K": [840, 642, 443, 244]}, "seebeck_coefficient_with_scattering_by_density_of_states_microvolt_per_K": {"300 K": [748, 549, 352, 158], "600 K": [806, 608, 410, 212], "900 K": [837, 638, 440, 241]}, "conductivity_over_relaxation_time_1e18_per_ohm_m_s": {"300 K": [0.015, 0.15, 1.5, 14], "600 K": [0.013, 0.13, 1.3, 13], "900 K": [0.012, 0.12, 1.2, 12]}, "fermi_level_below_the_valence_band_top_eV": {"300 K": [-0.17, -0.11, -0.05, 0.02], "600 K": [-0.39, -0.27, -0.15, -0.02], "900 K": [-0.62, -0.44, -0.26, -0.07]}, "conductivity_mass_in_electron_masses": {"300 K": [1.9, 1.9, 1.9, 2.0], "600 K": [2.2, 2.2, 2.2, 2.2], "900 K": [2.4, 2.4, 2.4, 2.5]}, "seebeck_mass_in_electron_masses": {"300 K": [7.6, 7.6, 7.5, 6.8], "600 K": [5.8, 5.8, 5.8, 5.4], "900 K": [4.9, 4.9, 4.9, 4.7]}, "highest_power_factor_over_relaxation_time_1e10_W_per_m_K2_s": {"300 K": 37, "600 K": 58, "900 K": 69}, "doping_at_that_power_factor_per_cm3": {"300 K": 9e+20, "600 K": 1e+21, "900 K": 1e+21}, "seebeck_coefficient_at_that_power_factor_microvolt_per_K": {"300 K": 174, "600 K": 215, "900 K": 244}, "gap_of_these_bands_eV": 5.09}, "ground_state": {"method": "r²SCAN", "program": "dft", "energy_above_hull_meV_per_atom": 22, "magnetic_order": "none"}, "notes_on_the_results": {"notes": ["The bands are r²SCAN's, corrected by a fit to HSE06's own levels at 54 k-points. Near the edges the fit misses a point that is left out of it by about 1 meV, on average.", "The bands have a gap of 5.09 eV, against a gap of 4.26 eV in r²SCAN with spin–orbit coupling.", "Within 0.3 eV of their top, the valence bands have maxima at L (one valley), at Γ (one valley) and at Γ (one valley, 0.02 eV lower). Valleys with a barrier of under 15 meV between them count as one.", "The highest power factor is sought among the dopings of 10¹⁷ to 10²¹ per cm³ that give the coefficient the carriers' own sign, and leave the Fermi level within 0.5 eV of the gap. At 600 and 900 K it is still rising at one of those limits.", "The remaining notes are on the crystal's structure and ground state.", "The crystal lies 22 meV per atom above another structure of this formula, one from OQMD in space group Pbca."]}, "run_times": {"this_property": ["r²SCAN+SOC single point with band energies, 3 runs (8 atoms, 4×4×4 k-mesh): from 5 s (bands at 8 k-points) to 8 s (bands at 10 k-points) on 4 vCPUs (AMD EPYC), summing to 19 s.", "r²SCAN+SOC single point with band energies (8 atoms, 4×4×4 k-mesh, bands at 70 k-points): 8 s on 16 vCPUs (AMD EPYC).", "Gaussian-process model of a hybrid's correction to the bands, 3 runs: 1 s each on 4 vCPUs, summing to 3 s.", "HSE06+SOC single point with band energies, 2 runs (8 atoms, 4×4×4 k-mesh, light settings): 30 s (bands at 20 k-points) and 40 s (bands at 26 k-points) on 16 vCPUs (AMD EPYC).", "BoltzTraP2, band interpolation and Boltzmann transport (8 atoms, 4 bands, 72 irreducible k-points): 4 s on 4 vCPUs (AMD EPYC).", "BoltzTraP2, band interpolation and search for valleys (8 atoms, 4 bands, 72 irreducible k-points): 3 s on 4 vCPUs (AMD EPYC).", "Together these used 23 vCPU-minutes."]}}